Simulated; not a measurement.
{"formula": "Li2Pd3B", "space_group": "P4_332", "property": "relaxed structure and ground state", "method": {"name": "optB88-vdW", "program": "VASP 6.6.1", "in_general": "The crystal is relaxed with density functional theory in VASP, a plane-wave PAW code, using optB88-vdW, a nonlocal van der Waals functional, with spin. DFT starts from a learned potential's guess (PET-MAD or PET-OMat) where that lies near the starting structure, and from the starting structure too where the guess goes far. A few collinear magnetic orders are tried wherever a moment survives, and the relaxation keeps the starting symmetry unless such an order lowers it. All this is at 0 K, for perfectly ordered crystals, without zero-point energy, spin–orbit coupling or a Hubbard U. VASP gives the energies, forces and stresses, and our own optimiser moves the atoms and the cell, with the stress corrected for the finite cutoff."}, "values": {"volume_Å3_per_atom": 13.18, "density_g_per_cm3": 7.22, "formation_energy_eV_per_atom": -0.464, "band_gap_eV": 0.0, "magnetic_order": "none"}, "structure": {"cell": {"a": 6.814}, "sites": [["Li", "8c", 0.4459, 0.4459, 0.4459], ["Pd", "12d", 0.125, 0.6938, 0.5562], ["B", "4a", 0.125, 0.125, 0.125]], "relaxed_in": "optB88-vdW", "starting_structure": "a measured one from the Crystallography Open Database", "before_relaxation": {"space_group": "P4_332", "cell": {"a": 6.753}, "sites": [["Li", "8c", 0.4428, 0.4428, 0.4428], ["Pd", "12d", 0.125, 0.6958, 0.5542], ["B", "4a", 0.125, 0.125, 0.125]]}}, "measured": ["Measured at an unlisted temperature: a = 6.753 Å (Eibenstein and Jung, Journal of Solid State Chemistry, 1997; COD 1511224). The relaxed volume is 2.7% larger. In the measured cell, the relaxed fractional coordinates put every atom within 0.04 Å of its measured place."], "notes_on_the_results": {"notes": ["Relaxed Li₂Pd₃B: space group P4_332, 24 atoms in the primitive cell, 13.18 Å³ per atom, 7.22 g/cm³", "Neighbours: Li has 3 Li at 2.60 Å and 9 Pd (3 at 2.74 and 6 at 2.86 Å). Pd has 2 B at 2.16 Å (151° apart), 6 Li (2 at 2.74 and 4 at 2.86 Å) and 6 Pd (4 at 2.80 and 2 at 3.02 Å). B has 6 Pd at 2.16 Å.", "Formation energy: −0.464 eV per atom, from bcc Li (space group Im-3m), fcc Pd (space group Fm-3m, ferromagnetic in optB88-vdW, unlike the real metal) and α-rhombohedral B (space group R-3m).", "Magnetism: no moments. No lower state came from starting with parallel spins.", "Band gap (optB88-vdW): none, so it is a metal. The density of states at the Fermi level, averaged over about 0.1 eV, is 0.40 per eV per atom."]}, "run_times": {"this_calculation": ["VASP, optB88-vdW single point, 4 runs (24 atoms): from 47 s (5×5×5 k-mesh, light settings) to 97 s (5×5×5 k-mesh, spin-polarised, light settings) on 32 vCPUs, summing to 4.8 min.", "The learned potential PET-OMat, finite-difference Hessian to precondition DFT's relaxation (24 atoms): 9 s on 4 vCPUs (AMD EPYC).", "VASP, optB88-vdW relaxation (24 atoms, 54 k-points, 3 steps): 3.5 min on 32 vCPUs (AMD EPYC).", "VASP, optB88-vdW single point with band energies (24 atoms, 128 k-points, bands at 36 k-points): 2.7 min on 32 vCPUs (Intel Xeon).", "Together these used 5.9 vCPU-hours."]}}